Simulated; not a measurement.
{"formula": "Sr2PuRuO6", "space_group": "P2_1/c", "property": "magnetic ground state among collinear orders", "method": {"name": "r²SCAN+U (U = 1 eV on Pu)", "program": "dft", "known_error": "Our tests don't give its error for the magnetic order of a compound of Np or Pu, and it can choose the wrong order, or give one to a crystal that really has none."}, "notes": ["The moments are spins alone, and a site's is that within a sphere whose radius is about 0.4 of its atom's shortest bond. That holds only a third to three quarters of a 4d or 5d ion's spin.", "A label such as O1 counts that element's sites, in the structure's order.", "The values with spin–orbit coupling rest on a further run, with no atom moved and the spins started along c. All the others leave it out. A small change in an actinide's spin doesn't show that the coupling matters little.", "The moments on plutonium are the spins alone, without the orbital moment, which opposes the spin and is usually as large or larger. The real moments on plutonium, and their order, may be quite different, or they may vanish.", "The magnetic orders were compared without spin–orbit coupling, which is strong on Ru, and can change which is lowest."], "caution": "Some of these results are doubtful; see the notes after them.", "structure": {"cell": {"a": 5.785, "b": 5.826, "c": 10.056, "beta": 124.82}, "sites": [["Sr", "4e", 0.2584, 0.0366, 0.75], ["Pu", "2a", 0, 0, 0], ["Ru", "2d", 0.5, 0, 0.5], ["O", "4e", 0.1859, 0.0184, 0.2608], ["O", "4e", 0.2626, 0.7037, 0.0398], ["O", "4e", 0.3466, 0.2293, 0.0414]], "relaxed_in": "r²SCAN+U (U = 1 eV on Pu)", "starting_structure": "a calculated one from the Alexandria database"}, "values": {"magnetic_order": "ferrimagnetic", "kind_of_order_is_decided_in_this_method": true, "net_moment_μB_per_formula_unit": 2.0, "magnetisation_T": 0.17, "site_moments_μB": {"Pu": 3.49, "Ru": -1.13, "O1": -0.06, "O2": -0.07, "O3": -0.12}, "with_spin_orbit": {"sizes_of_spin_moments_μB": {"Pu": 3.31, "Ru": 1.11}, "net_spin_moment_μB_per_formula_unit": 1.86}, "without_it_on_the_same_k_points": {"sizes_of_spin_moments_μB": {"Pu": 3.49, "Ru": 1.13}, "net_spin_moment_μB_per_formula_unit": 2.0}, "list_of_orders": [{"order": "the ground state's order (spins opposed in all of the Pu–Ru pairs at 4.10 Å, all at 4.13 Å and none of the Pu–Pu pairs at 5.78 Å)", "energy_meV_per_magnetic_atom": 0}, {"order": "spins opposed in all of the Pu–Ru pairs at 4.10 Å, half at 4.13 Å and none of the Pu–Pu pairs at 5.78 Å", "energy_meV_per_magnetic_atom": 12.9}, {"order": "spins opposed in all of the Pu–Ru pairs at 4.10 Å, none at 4.13 Å and none of the Pu–Pu pairs at 5.78 Å", "energy_meV_per_magnetic_atom": 24}]}, "ground_state": {"method": "r²SCAN+U", "program": "dft", "energy_above_hull_meV_per_atom": 38}, "notes_on_the_results": {"notes": ["By their coarse meshes of k-points, the list's energies can be several meV off.", "Spins are opposed in all of the Pu–Ru pairs at 4.10 Å and in all at 4.13 Å. The pairs that O bridges at over 140° are Pu–O–Ru at 4.10 Å (154 to 155°) and 4.13 Å (156°), all opposed.", "This is the lowest state found from 19 collinear starts. The list's distances and energies, per Pu or Ru atom, are from rougher runs with fewer k-points, on the structure relaxed from parallel spins. Some spins of a parallel start turned over by themselves, so there is no relaxed parallel state to compare with. The list leaves out further states, from +26 up.", "The electrons with a U may settle in several states, and this is the lowest that a search found in this cell.", "The crystal has moments on Ru, which has no U, and in our tests on such compounds so narrow a gap in r²SCAN+U was typically a seventh of HSE06's."]}}